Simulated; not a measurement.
{"formula": "In2SnTe4", "space_group": "P-42m", "property": "refractive index and optical absorption", "method": {"name": "r²SCAN+rVV10 by independent particles, moved to HSE06's gap, without excitons, local fields, phonons or spin–orbit coupling", "program": "dft", "known_error": "In our tests on 54 crystals with direct gaps over 1.2 eV, it missed the refractive index measured below the gap by 3% on average, while Abbe numbers were about a quarter too high, and absorption near the edge was often only half the measured."}, "notes": ["If p, d or f levels of Te form a band edge, spin–orbit coupling mixes them, which can brighten a weak or forbidden transition, though not one that parity forbids.", "The remaining notes are on the crystal's structure and ground state.", "With spin–orbit coupling a gap in r²SCAN+rVV10 is usually too narrow, so it needn't be nearer the real one than the gap without."], "caution": "Some of these results are doubtful; see the notes after them.", "values": {"refractive_index_at_long_wavelengths": 3.18, "electronic_permittivity": 10.1, "refractive_index_at_589_nm": 3.37, "refractive_index_at_589_nm_by_polarisation": {"across c": 3.14, "along c": 3.79}, "birefringence_at_long_wavelengths": 0.118, "birefringence_at_589_nm": 0.646, "abbe_number": null, "onset_of_direct_absorption_at_1_per_μm_eV": 1.23, "onset_above_band_gap_eV": 0.83, "onset_of_direct_absorption_at_10_per_μm_eV": 1.44, "direct_absorption_at_589_nm_per_μm": 14, "efficiency_of_an_ideal_solar_cell_0.5_μm_thick_by_direct_absorption_percent": 5.0}, "structure": {"cell": {"a": 6.253, "c": 7.058}, "sites": [["In", "2e", 0.5, 0, 0], ["Sn", "1b", 0.5, 0.5, 0.5], ["Te", "4n", 0.2194, 0.2194, 0.2449]], "relaxed_in": "r²SCAN+rVV10", "starting_structure": "a calculated one from the Alexandria database"}, "ground_state": {"method": "r²SCAN+rVV10", "program": "dft", "energy_above_hull_meV_per_atom": 130, "magnetic_order": "none"}, "notes_on_the_results": {"notes": ["Every transition is moved up by 0.27 eV, which makes the least direct gap 1.22 eV, as in HSE06. The band gap in HSE06 is 0.40 eV, and without phonons nothing is absorbed between the two.", "The transition across r²SCAN+rVV10's least direct gap, at X, is weak: its Kane energy 2|p|²/m is 0.60 eV, as a mean over polarisations (0.89 across c and 0.00 along c). The first transition at that point whose mean Kane energy is 1 eV or more lies 2.52 eV higher.", "The polarisations' onsets lie close together: their spread, from where one reaches 1 per μm to where all do, is 0.05 eV.", "Up to 8 eV, the mean ε₂, smoothed by 0.1 eV, has peaks of 7.9 at 1.7 eV and 12 at 4.4 eV.", "Light of 589 nm lies above the direct gap, so the index there is the real part of a complex one, which we haven't tested and which can change fast with the wavelength. The mean index rises by 0.4823 from 656 to 486 nm, for an Abbe number of 4.9, which doesn't count, since the crystal absorbs at or near those wavelengths.", "Sunlight (AM1.5G) offers 67.0 mA/cm² above the band gap of 0.40 eV, of which a film 500 nm thick on a mirror, with no reflection at its front, absorbs 38.7 by direct transitions. With only the radiative loss of a perfect absorber with that gap, a film's efficiency would be 5.0%. With so indirect a gap a real film also absorbs with a phonon's help, as silicon does, and could be far more efficient.", "Spin–orbit coupling, which is left out, narrows the band gap by 0.24 eV, but hardly changes the least direct one. A solar cell's efficiency could be far from this one.", "The onsets share the error of HSE06's gap. In our tests on 27 semiconductors to which it gave under 1 eV, HSE06 missed the measured gap by 0.2 eV on average.", "The remaining notes are on the crystal's structure and ground state.", "In r²SCAN+rVV10, a gap as narrow as this crystal's is often half the real one, or less.", "Spin–orbit coupling takes the ground state's density of states at the Fermi level from 0.00 to 0.04 per eV per atom."]}, "run_times": {"this_property": ["HSE06 single point with band energies (7 atoms, 54 k-points, bands at 7 k-points): 22 s on 16 vCPUs (AMD EPYC).", "r²SCAN+rVV10 single point with independent-particle optics (7 atoms, 128 k-points, 99 bands, k·p interpolation between the k-points): 46 s on 4 vCPUs (AMD EPYC).", "r²SCAN+rVV10 single point with independent-particle optics (7 atoms, 128 k-points, 1 k-point for the optics, 13 empty bands): 30 s on 4 vCPUs (AMD EPYC).", "Together these used 11 vCPU-minutes."]}}